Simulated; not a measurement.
{"material": "amorphous SiO₂/largely crystalline HfO₂ with an oxide layer of 75% U and 25% Te", "family": "dipole layers between amorphous silica and largely crystalline hafnia", "design": {"dopant": "Te", "codopant": "U", "share": 75}, "added_cations_1e14_per_cm2": {"Te": 1.81, "U": 5.44}, "method": "Learned potentials made this structure. NEP89 quenched the two films, and PET-MAD relaxed them, and then, with every mass set to 25 u, melted the middle of the stack at 5000 K, held it at 3200 K for 4.5 ps, cooled it to 1400 K in 9 ps and then to 100 K, and relaxed it. r²SCAN at 500 eV (PAW, Γ point, dipole correction) then relaxed it for up to 12 steps, towards 0.12 eV/Å. Atoms tagged 0 stayed where the potentials put them, and those tagged 2 moved as one body. The undoped stacks' and crystalline oxides' values were calculated beforehand in the DFT code, with the same PAW files. A threshold shift is the vacuum step of a blank, which is the same stack with a layer of HfO₂, less this stack's.", "check_against_measurements": "This method missed its check: for six elements, differences between mean shifts were 0.32 V off, where 0.25 was allowed and predicting no change gives 0.44. That supports a large change's direction, and not its size. The other quantities are unchecked. No measured shift was compared for Te. No measured shift was compared for U.", "limits": "There is no silicon channel, gate metal or fixed charge, and the layer was put at the interface by hand. The potentials have no explicit long-range electrostatics. PET-MAD's energies favour large dipoles more than r²SCAN's do, so it probably exaggerates differences between layers. The slab's free faces can set its gap. The melt's height is fixed by an assumed volume for each oxide, which the added thickness mostly repeats.", "note": "This is one small glass. Its step scatters from glass to glass by 0.6 to 1.2 V, depending on the layer, so only the mean of many is a prediction. A state's shares are as the DFT code divides it among the atoms, and another division would give other shares.", "zero_of_the_shifts": "The blank only adds HfO₂ to HfO₂, which should shift nothing, yet its vacuum step lies 0.26 ± 0.05 V from that of the stack with no layer, for an unknown cause. So the zero of these shifts is unsure by about that much, and those from the blank were mostly more negative than the measured ones.", "threshold_shift_of_all_cells_V": {"mean": -0.305, "standard_error": 0.071, "cells": 121, "mean_from_the_stack_with_no_layer": -0.029}, "r2SCAN": {"vacuum_step_hafnia_less_silica_eV": -1.91, "slab_gap_eV": 1.68, "highest_filled_state_shares": {"O": 0.71, "Si": 0.02, "Hf": 0.0, "U": 0.27, "Te": 0.0}, "lowest_empty_state_shares": {"O": 0.1, "Si": 0.0, "Hf": 0.0, "U": 0.9, "Te": 0.0}, "threshold_shift_V": 0.119, "largest_force_left_eV_per_angstrom": 0.092, "dopants": {"Te": {"effective_coordination_number": 3.41, "oxygen_bond_angstrom": 1.912, "share_of_its_oxygens_on_Si": 0.43, "share_of_its_oxygens_on_Hf": 0.14}, "U": {"effective_coordination_number": 4.28, "oxygen_bond_angstrom": 2.0, "share_of_its_oxygens_on_Si": 0.31, "share_of_its_oxygens_on_Hf": 0.27}}, "Si_O_Si_bridges": 39, "oxygens_on_one_Si": 18, "O_O_bonds": 0}, "structure_from_the_learned_potentials": {"cell_angstrom": [10.5, 10.5, 30.0], "elements": "O O Si O Si O Si O O O O Si O Si O O Si O O O O O O Si O O O O Si O O O Si Si Si O O Si O O Si O Si O O Si Si O O Si O Si Si O Si Si O O O O O O O O O O O Si O O Si Si Hf O O Hf O Hf Hf O O O O O O Hf O Hf O O O O O Hf Hf O Hf Hf O O Hf Hf O O Hf Hf Hf O O Hf O Hf O O O O O O Hf Hf O O O Hf O Hf O O O O O O O O O O O O Hf O O O Hf Hf U O O O O O O O O U O O U O O O O O O O Te O O U O Te U O O U", "tags": "111000110001001010101111110011110111101001001100010100001011100110110101222222112212222211212222122111211211212111222212121211211121111121121121111111111111111111111111111111", "positions_angstrom": [[5.364, 2.227, 8.684], [2.927, 5.64, 9.814], [1.472, 5.888, 10.441], [10.055, 2.446, 8.837], [4.059, 4.326, 5.887], [10.076, 6.903, 7.679], [5.193, 8.058, 13.019], [9.527, 3.083, 16.451], [9.13, 8.247, 5.8], [6.52, 6.773, 7.642], [8.006, 0.011, 5.732], [5.15, 9.704, 10.485], [5.602, 4.932, 5.821], [1.937, 6.441, 5.579], [1.075, 7.285, 9.652], [5.473, 0.71, 6.47], [5.693, 7.566, 15.808], [7.048, 4.171, 7.874], [9.926, 7.892, 16.063], [9.766, 10.467, 7.585], [9.064, 0.382, 10.042], [5.418, 8.344, 9.612], [4.023, 0.302, 10.02], [3.908, 1.66, 9.127], [5.165, 4.725, 9.422], [0.627, 4.58, 9.938], [3.003, 5.303, 5.041], [2.064, 6.485, 7.204], [7.941, 0.157, 11.162], [7.379, 3.776, 13.185], [3.139, 3.006, 9.638], [1.412, 6.06, 12.028], [3.913, 1.186, 6.314], [7.788, 3.053, 11.834], [6.213, 3.541, 9.116], [6.524, 0.045, 10.443], [1.511, 8.184, 14.031], [9.46, 9.825, 6.095], [9.802, 1.105, 19.338], [7.665, 1.368, 7.927], [1.809, 9.397, 5.837], [7.98, 7.707, 9.739], [6.841, 5.403, 6.819], [6.835, 9.361, 7.846], [8.293, 9.283, 11.971], [10.384, 3.198, 10.314], [6.793, 7.977, 8.701], [0.389, 10.054, 5.311], [3.007, 0.001, 5.604], [3.421, 6.704, 17.345], [3.948, 2.685, 5.595], [3.63, 4.465, 9.012], [1.074, 7.456, 8.04], [0.328, 6.162, 5.274], [9.141, 1.09, 8.601], [9.542, 6.713, 6.152], [10.336, 0.214, 15.535], [3.537, 4.511, 7.368], [6.852, 3.145, 10.518], [6.385, 4.028, 19.327], [7.922, 1.435, 12.139], [3.166, 1.264, 7.759], [1.465, 8.93, 7.399], [0.59, 2.204, 11.416], [4.861, 9.304, 12.03], [2.218, 7.992, 5.075], [4.33, 5.399, 17.602], [9.602, 4.224, 17.564], [8.254, 5.712, 6.039], [9.645, 2.181, 13.93], [6.946, 0.243, 6.976], [0.403, 1.639, 12.947], [9.83, 8.863, 24.522], [2.826, 2.366, 22.953], [8.075, 4.77, 24.948], [8.078, 0.956, 23.433], [9.824, 2.368, 22.95], [4.577, 0.956, 23.436], [1.184, 5.288, 19.546], [4.453, 7.882, 16.864], [2.826, 7.614, 22.936], [1.078, 10.008, 24.954], [4.588, 9.059, 21.088], [8.081, 10.012, 24.954], [9.828, 5.086, 23.134], [6.328, 8.865, 24.526], [6.326, 10.34, 23.144], [1.079, 6.201, 23.416], [9.384, 3.719, 19.105], [1.107, 1.218, 21.212], [4.574, 10.011, 24.959], [1.223, 6.491, 21.216], [9.833, 7.614, 22.934], [2.828, 3.619, 24.534], [6.327, 3.622, 24.529], [8.075, 2.326, 24.905], [7.95, 0.027, 19.468], [9.826, 3.62, 24.532], [9.829, 10.34, 23.138], [6.456, 6.571, 19.368], [2.854, 7.966, 20.772], [9.753, 2.523, 20.842], [4.579, 2.324, 24.91], [4.633, 3.763, 21.124], [7.988, 5.206, 19.757], [1.078, 0.955, 23.432], [6.306, 7.988, 20.821], [8.486, 5.409, 17.515], [1.078, 7.565, 24.892], [9.718, 7.926, 20.8], [1.078, 4.764, 24.95], [4.671, 0.1, 19.494], [4.678, 0.453, 17.42], [8.009, 0.709, 17.234], [6.328, 5.087, 23.128], [8.08, 7.572, 24.887], [6.323, 2.367, 22.949], [2.829, 5.084, 23.136], [2.86, 2.727, 20.863], [8.078, 6.205, 23.414], [5.609, 6.107, 15.128], [4.579, 4.768, 24.95], [8.066, 9.098, 21.084], [2.827, 8.862, 24.524], [8.094, 6.525, 21.328], [4.754, 5.182, 19.545], [1.073, 2.321, 24.906], [2.295, 6.606, 16.213], [8.102, 3.778, 21.222], [0.566, 4.747, 14.724], [6.33, 7.617, 22.935], [2.692, 6.839, 18.913], [8.085, 1.217, 21.265], [1.06, 9.802, 17.626], [0.949, 8.984, 20.742], [4.774, 3.734, 13.048], [4.581, 7.571, 24.887], [3.001, 4.756, 14.424], [6.332, 2.637, 20.887], [2.828, 10.339, 23.14], [2.931, 1.467, 19.318], [4.474, 6.524, 21.139], [4.578, 6.203, 23.415], [8.734, 7.482, 17.482], [1.218, 0.119, 19.216], [6.505, 7.225, 12.395], [0.66, 4.708, 17.58], [0.913, 3.751, 20.858], [9.18, 8.896, 18.875], [9.123, 3.711, 11.192], [6.807, 3.78, 15.964], [4.579, 1.249, 21.279], [2.98, 9.42, 19.313], [10.042, 9.176, 14.404], [3.861, 2.72, 15.7], [6.362, 1.344, 19.379], [2.178, 6.395, 14.048], [6.093, 1.49, 15.0], [7.072, 7.891, 16.588], [9.359, 7.571, 13.455], [6.297, 9.324, 19.242], [9.799, 6.451, 19.372], [1.661, 2.114, 13.858], [2.889, 4.262, 19.48], [4.386, 0.89, 15.644], [5.528, 8.614, 14.522], [8.13, 10.184, 14.578], [5.656, 3.954, 14.579], [0.193, 0.028, 12.878], [8.266, 7.376, 11.702], [1.388, 3.316, 15.597], [1.602, 2.014, 16.827], [3.932, 7.083, 13.07], [8.409, 1.417, 15.498]]}, "structure_after_r2SCAN": {"cell_angstrom": [10.5, 10.5, 30.0], "elements": "O O Si O Si O Si O O O O Si O Si O O Si O O O O O O Si O O O O Si O O O Si Si Si O O Si O O Si O Si O O Si Si O O Si O Si Si O Si Si O O O O O O O O O O O Si O O Si Si Hf O O Hf O Hf Hf O O O O O O Hf O Hf O O O O O Hf Hf O Hf Hf O O Hf Hf O O Hf Hf Hf O O Hf O Hf O O O O O O Hf Hf O O O Hf O Hf O O O O O O O O O O O O Hf O O O Hf Hf U O O O O O O O O U O O U O O O O O O O Te O O U O Te U O O U", "tags": "111000110001001010101111110011110111101001001100010100001011100110110101222222112212222211212222122111211211212111222212121211211121111121121121111111111111111111111111111111", "positions_angstrom": [[5.394, 2.213, 8.747], [2.973, 5.67, 9.763], [1.525, 5.901, 10.389], [10.055, 2.446, 8.837], [4.059, 4.326, 5.887], [10.076, 6.903, 7.679], [5.334, 8.018, 12.93], [9.875, 3.126, 16.157], [9.13, 8.247, 5.8], [6.52, 6.773, 7.642], [8.006, 0.011, 5.732], [5.142, 9.675, 10.465], [5.602, 4.932, 5.821], [1.937, 6.441, 5.579], [1.089, 7.31, 9.658], [5.473, 0.71, 6.47], [6.234, 7.693, 15.625], [7.048, 4.171, 7.874], [10.48, 7.9, 15.761], [9.766, 10.467, 7.585], [9.086, 0.37, 10.026], [5.413, 8.324, 9.588], [4.04, 0.296, 10.013], [3.916, 1.661, 9.127], [5.192, 4.707, 9.454], [0.638, 4.635, 9.868], [3.003, 5.303, 5.041], [2.064, 6.485, 7.204], [7.986, 0.094, 11.146], [7.602, 3.613, 13.271], [3.157, 3.018, 9.629], [1.549, 6.005, 11.99], [3.913, 1.186, 6.314], [7.911, 2.991, 11.828], [6.25, 3.538, 9.14], [6.543, -0.025, 10.491], [1.662, 8.22, 13.652], [9.46, 9.825, 6.095], [10.216, 1.269, 18.925], [7.665, 1.368, 7.927], [1.809, 9.397, 5.837], [8.027, 7.746, 9.686], [6.841, 5.403, 6.819], [6.835, 9.361, 7.846], [8.435, 9.216, 11.9], [10.484, 3.209, 10.245], [6.793, 7.977, 8.701], [0.389, 10.054, 5.311], [3.007, 0.001, 5.604], [3.872, 6.859, 17.038], [3.948, 2.685, 5.595], [3.667, 4.466, 9.0], [1.074, 7.456, 8.04], [0.328, 6.162, 5.274], [9.141, 1.09, 8.601], [9.542, 6.713, 6.152], [10.57, 0.206, 15.227], [3.537, 4.511, 7.368], [6.953, 3.199, 10.539], [6.795, 4.169, 18.943], [7.977, 1.374, 12.127], [3.166, 1.264, 7.759], [1.465, 8.93, 7.399], [0.852, 2.227, 11.214], [4.813, 9.228, 11.988], [2.218, 7.992, 5.075], [4.654, 5.45, 17.179], [10.023, 4.35, 17.171], [8.254, 5.712, 6.039], [9.984, 2.171, 13.651], [6.946, 0.243, 6.976], [0.725, 1.578, 12.698], [10.254, 9.023, 24.124], [3.25, 2.526, 22.555], [8.499, 4.93, 24.55], [8.503, 1.116, 23.035], [10.248, 2.528, 22.552], [5.001, 1.116, 23.038], [1.564, 5.378, 19.186], [5.042, 7.952, 16.733], [3.251, 7.774, 22.538], [1.502, 10.168, 24.556], [5.005, 9.194, 20.684], [8.505, 10.172, 24.556], [10.252, 5.246, 22.736], [6.753, 9.024, 24.128], [6.751, 10.5, 22.746], [1.504, 6.361, 23.018], [9.934, 3.944, 18.764], [1.525, 1.383, 20.789], [4.999, 10.171, 24.561], [1.622, 6.647, 20.812], [10.257, 7.774, 22.536], [3.253, 3.779, 24.136], [6.752, 3.782, 24.132], [8.5, 2.486, 24.507], [8.378, 0.171, 19.092], [10.25, 3.78, 24.134], [10.254, 10.5, 22.74], [6.86, 6.696, 18.977], [3.263, 8.115, 20.39], [10.192, 2.658, 20.452], [5.003, 2.484, 24.512], [5.042, 3.908, 20.721], [8.393, 5.337, 19.369], [1.502, 1.115, 23.034], [6.732, 8.117, 20.424], [8.901, 5.525, 17.132], [1.502, 7.725, 24.494], [10.158, 8.089, 20.417], [1.502, 4.924, 24.552], [5.096, 0.207, 19.122], [5.071, 0.472, 17.05], [8.35, 0.84, 16.874], [6.752, 5.247, 22.73], [8.505, 7.732, 24.489], [6.747, 2.526, 22.551], [3.254, 5.244, 22.738], [3.268, 2.85, 20.474], [8.503, 6.364, 23.016], [6.274, 6.207, 15.019], [5.004, 4.928, 24.552], [8.497, 9.243, 20.705], [3.252, 9.022, 24.126], [8.527, 6.672, 20.917], [5.141, 5.307, 19.166], [1.498, 2.481, 24.509], [2.72, 7.076, 15.945], [8.525, 3.915, 20.811], [0.861, 4.564, 14.344], [6.754, 7.777, 22.537], [3.167, 6.935, 18.592], [8.513, 1.367, 20.869], [1.496, 9.804, 17.249], [1.378, 9.165, 20.348], [5.051, 4.182, 13.094], [5.006, 7.731, 24.489], [3.215, 4.878, 14.695], [6.746, 2.777, 20.485], [3.252, 10.499, 22.742], [3.346, 1.579, 18.932], [4.903, 6.66, 20.759], [5.002, 6.363, 23.017], [9.266, 7.595, 17.175], [1.635, 0.258, 18.756], [6.584, 7.21, 12.194], [1.087, 4.84, 17.125], [1.342, 3.91, 20.546], [9.663, 9.075, 18.511], [9.264, 3.622, 11.222], [7.074, 3.622, 15.969], [4.996, 1.395, 20.89], [3.381, 9.551, 18.908], [10.226, 9.194, 14.097], [4.064, 2.598, 15.422], [6.772, 1.472, 18.992], [2.278, 6.418, 13.971], [6.318, 1.494, 14.679], [7.643, 8.139, 16.268], [9.467, 7.503, 13.33], [6.738, 9.457, 18.871], [10.231, 6.622, 18.963], [2.014, 1.955, 13.612], [3.272, 4.369, 19.093], [4.672, 0.8, 15.291], [5.855, 8.665, 14.335], [8.365, 10.264, 14.332], [5.908, 4.08, 14.64], [0.44, -0.016, 12.564], [8.366, 7.31, 11.594], [1.758, 3.213, 15.335], [1.826, 1.983, 16.712], [4.125, 7.002, 13.175], [8.615, 1.56, 15.136]]}, "run_times": ["melt and quench of 2 cells with the learned potential PET-MAD, 64 runs (174 atoms): 2,227 to 6,177 s each on 4 vCPUs (AMD EPYC, Intel Xeon).", "r²SCAN relaxation, 127 runs (174 atoms): 573 to 6,241 s each on 16 vCPUs (AMD EPYC, Intel Xeon).", "HSE06 single point, 4 runs (174 atoms): 844 to 1,177 s each on 16 vCPUs (AMD EPYC)."]}